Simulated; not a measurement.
{"formula": "LaMnGeO5", "space_group": "P-1", "property": "electric field gradients and quadrupole couplings", "method": {"name": "r²SCAN+U (U = 1.7 eV on Mn)", "program": "dft", "known_error": "In our tests on 74 crystals, none a known magnet or with a U, 83 quadrupole couplings lay typically 10% from the measured ones, but small ones can be far off, and in four salts with nearly degenerate d orbitals Fe's Mössbauer splittings were mostly 1.6 to 3 times too large."}, "notes": ["The gradients are for atoms at rest. Vzz is the tensor's principal value of largest size. A coupling is the size of eQVzz/h, for the isotope's tabulated quadrupole moment Q (Stone, IAEA, INDC(NDS)-0833, 2021). A site's number counts its element's sites in the structure's order.", "The gradients are those of the magnetic state, whose order, uneven filling of the orbitals or slight distortion can give a site a gradient or an asymmetry that the structure's symmetry forbids. Where it makes a site's atoms differ, the largest is given. An NQR line leaves out the hyperfine field of that order, which would split it.", "The remaining notes are on the crystal's structure and ground state.", "In our tests on oxides, the gap in r²SCAN with a U missed measured ones by 0.5 eV on average, and was about as often too wide as too narrow.", "r²SCAN+U can choose the wrong magnetic order, or give one to a crystal that really has none."], "caution": "Some of these results are doubtful; see the notes after them.", "values": {"sites": {"La": {"Vzz_1e21_V_per_m2": 14.7, "asymmetry": 0.69, "isotope": "139La", "quadrupole_coupling_size_MHz": 73.0, "highest_NQR_line_MHz": 14.8}, "Mn1": {"Vzz_1e21_V_per_m2": -3.08, "asymmetry": 0.54, "Vzz_axis": "towards a neighbouring O", "isotope": "55Mn", "quadrupole_coupling_size_MHz": 24.5, "highest_NQR_line_MHz": 7.0}, "Mn2": {"Vzz_1e21_V_per_m2": -1.34, "asymmetry": 0.41, "Vzz_axis": "at 39° to its shortest bond (to O)", "isotope": "55Mn", "quadrupole_coupling_size_MHz": 10.7, "highest_NQR_line_MHz": 3.11}, "Ge": {"Vzz_1e21_V_per_m2": 3.97, "asymmetry": 0.92, "isotope": "73Ge", "quadrupole_coupling_size_MHz": 18.8, "highest_NQR_line_MHz": 2.91}, "O1": {"Vzz_1e21_V_per_m2": 8.02, "asymmetry": 0.49, "isotope": "17O", "quadrupole_coupling_size_MHz": 4.97, "highest_NQR_line_MHz": 1.43}, "O2": {"Vzz_1e21_V_per_m2": 6.97, "asymmetry": 0.76, "isotope": "17O", "quadrupole_coupling_size_MHz": 4.31, "highest_NQR_line_MHz": 1.19}, "O3": {"Vzz_1e21_V_per_m2": 9.17, "asymmetry": 0.41, "isotope": "17O", "quadrupole_coupling_size_MHz": 5.67, "highest_NQR_line_MHz": 1.65}, "O4": {"Vzz_1e21_V_per_m2": 8.56, "asymmetry": 0.07, "isotope": "17O", "quadrupole_coupling_size_MHz": 5.3, "highest_NQR_line_MHz": 1.59}, "O5": {"Vzz_1e21_V_per_m2": 7.97, "asymmetry": 0.18, "isotope": "17O", "quadrupole_coupling_size_MHz": 4.93, "highest_NQR_line_MHz": 1.47}}}, "structure": {"cell": {"a": 5.725, "b": 5.745, "c": 6.999, "alpha": 105.99, "beta": 99.37, "gamma": 107.07}, "sites": [["La", "2i", 0.3493, 0.6896, 0.2228], ["Mn", "1a", 0, 0, 0], ["Mn", "1b", 0, 0, 0.5], ["Ge", "2i", 0.301, 0.6635, 0.7342], ["O", "2i", 0.0645, 0.6758, 0.8672], ["O", "2i", 0.0614, 0.9145, 0.2384], ["O", "2i", 0.2612, 0.3521, 0.5754], ["O", "2i", 0.3218, 0.8691, 0.5907], ["O", "2i", 0.426, 0.2585, 0.0659]], "relaxed_in": "r²SCAN+U (U = 1.7 eV on Mn)", "starting_structure": "a calculated one from the Open Quantum Materials Database"}, "ground_state": {"method": "r²SCAN+U", "program": "dft", "energy_above_hull_meV_per_atom": 0, "magnetic_order": "antiferromagnetic"}, "notes_on_the_results": {"notes": ["By Löwdin's projections, Mn1's d orbitals hold 5.00 electrons, and dxy + dx²−y² − (dxz + dyz)/2 − dz² is +0.24, with z along the axis of Vzz; Mn2's d orbitals hold 5.00 electrons, and dxy + dx²−y² − (dxz + dyz)/2 − dz² is +0.01, with z along the axis of Vzz. These counts move charge from anions to cations, so they compare only between sites with like neighbours, and to about 0.03 electron. A positive imbalance makes Vzz more positive, but uneven p orbitals, which aren't counted, often outweigh it.", "Where the asymmetry is near 1, Vzz's sign and axis say little.", "The remaining notes are on the crystal's structure and ground state.", "The electrons with a U may settle in several states, and this is the lowest that a search found in this cell."]}, "run_times": {"this_property": ["r²SCAN+U single point with electric field gradients (32 atoms, 120 k-points, spin-polarised): 53 s on 16 vCPUs (AMD EPYC).", "r²SCAN+U single point (32 atoms, 120 k-points, spin-polarised): 1.9 min on 16 vCPUs (AMD EPYC).", "Together these used 45 vCPU-minutes."]}}